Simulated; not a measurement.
{"formula": "TiMnCoSn", "space_group": "F-43m", "property": "phonon spectrum", "method": {"name": "harmonic phonons by finite displacements in r²SCAN", "program": "The DFT code for the forces and phonopy 4.13 for the interpolation, with our own scripts for the force constants and sums", "known_error": "In our tests on crystals that r²SCAN makes magnetic metals, the highest optical frequency at Γ, without any longitudinal shift, was typically 4% from the measured one and at worst 19% (12 crystals), but it gave a stable ferromagnet (hcp Co) a large imaginary mode in two programs."}, "notes": ["The force constants are from frozen waves at 3 distinct wavevectors, on a superlattice that is at least 8 Å across.", "The electrons are smeared by 0.15 eV, which weakens any anomaly that comes from the Fermi surface.", "On a superlattice under 10 Å across the displacements may be off by 5% or more, since it has few of the long waves on which they rest.", "The sums over the modes are given whether or not the crystal survives to each temperature, and leave out anharmonicity, thermal expansion, the electrons' part and the spins' part.", "The forces are those of its calculated ferrimagnetic order at 0 K.", "The k-points can move a metal's low modes far: in our tests a denser mesh raised one by half in one metal, and made a large imaginary one real in another.", "An instability that the Fermi surface causes between the calculated wavevectors could be missed, as could a weak one to a uniform strain.", "The Debye temperature is that of a Debye spectrum with the same mean frequency, and can lie far from the usual one, which rests on the sound waves.", "The dispersion's lines are in the reciprocal axes of the conventional cell, and run from Γ up to the wave that doubles the primitive cell. A point with * is interpolated, which is least sure for the lowest branches, and can make a real mode imaginary. On a superlattice under 10 Å across, a low mode with * can be off by half or more, as one was in our test of HfVGe.", "The values leave out spin–orbit coupling.", "The remaining notes are on the crystal's structure and ground state.", "r²SCAN puts the magnetic metals Cr, Fe and Co too low in energy beside many of their compounds, so one that has been made can seem unstable, most of all where that element is among its competing phases.", "r²SCAN can give a metal moments that are too large, or that the real one lacks, and can choose the wrong order."], "values": {"has_imaginary_modes": false, "highest_frequency_cm-1": 245, "optical_frequencies_at_gamma_cm-1": [144, 144, 144, 194, 194, 194, 229, 229, 229], "frequencies_at_zone_boundary_cm-1": {"X": [47, 47, 140, 149, 157, 157, 177, 181, 181, 206, 245, 245], "L": [70, 70, 109, 128, 128, 140, 182, 182, 186, 232, 235, 235]}, "dispersion_cm-1": {"(ζ, 0, 0)": {"ζ = 0": [0, 0, 0, 144, 144, 144, 194, 194, 194, 229, 229, 229], "ζ = 1/4*": [18, 18, 51, 142, 142, 145, 189, 195, 195, 227, 231, 231], "ζ = 1/2*": [32, 32, 97, 143, 143, 151, 176, 192, 192, 222, 236, 236], "ζ = 3/4*": [42, 42, 129, 151, 151, 154, 169, 185, 185, 213, 242, 242], "ζ = 1": [47, 47, 140, 149, 157, 157, 177, 181, 181, 206, 245, 245]}, "(ζ, ζ, 0)": {"ζ = 0": [0, 0, 0, 144, 144, 144, 194, 194, 194, 229, 229, 229], "ζ = 1/4*": [25, 28, 67, 139, 144, 145, 189, 191, 195, 228, 230, 231], "ζ = 1/2*": [53, 68, 88, 139, 146, 158, 179, 182, 190, 227, 233, 233], "ζ = 3/4*": [57, 72, 116, 139, 152, 160, 176, 178, 190, 218, 239, 240], "ζ = 1": [47, 47, 140, 149, 157, 157, 177, 181, 181, 206, 245, 245]}, "(ζ, ζ, ζ)": {"ζ = 0": [0, 0, 0, 144, 144, 144, 194, 194, 194, 229, 229, 229], "ζ = 1/8*": [16, 16, 43, 143, 143, 143, 193, 193, 194, 229, 230, 230], "ζ = 1/4*": [38, 38, 73, 139, 139, 147, 189, 189, 191, 228, 231, 231], "ζ = 3/8*": [60, 60, 94, 133, 133, 149, 184, 184, 186, 231, 234, 234], "ζ = 1/2": [70, 70, 109, 128, 128, 140, 182, 182, 186, 232, 235, 235]}}, "density_of_states": {"bin_width_cm-1": 20, "percent_of_modes": [0, 2, 8, 6, 4, 3, 8, 15, 10, 18, 2, 21, 3]}, "mean_frequency_cm-1": 158, "mean_frequency_by_element_cm-1": {"Ti": 182, "Mn": 181, "Co": 132, "Sn": 138}, "debye_temperature_of_the_mean_frequency_K": 303, "widest_gap_cm-1": 11, "branch_groups": [{"branches": 9, "range_cm-1": [0, 195], "kinetic_energy_percent": {"Co": 33, "Ti": 26, "Sn": 26, "Mn": 15}}, {"branches": 3, "range_cm-1": [206, 245], "kinetic_energy_percent": {"Mn": 54, "Sn": 22, "Ti": 22}}], "zero_point_energy_meV_per_atom": 29.4, "vibrational_free_energy_meV_per_atom": {"50 K": 29, "100 K": 24, "200 K": 4, "298 K": -27, "600 K": -166, "1000 K": -410}, "vibrational_entropy_J_per_K_mol_atoms": {"50 K": 4.1, "100 K": 12.3, "200 K": 25.9, "298 K": 35.1, "600 K": 52.0, "1000 K": 64.7}, "isochoric_heat_capacity_J_per_K_mol_atoms": {"50 K": 7.4, "100 K": 16.3, "200 K": 22.1, "298 K": 23.6, "600 K": 24.6, "1000 K": 24.8}, "isochoric_specific_heat_at_298_K_J_per_g_K": 0.337, "mean_on_site_force_constant_N_per_m": {"Ti": 98, "Mn": 119, "Co": 67, "Sn": 169}, "rms_displacement_along_one_axis_at_298_K_Å": {"Ti": 0.101, "Mn": 0.116, "Co": 0.126, "Sn": 0.11}, "rms_displacement_along_one_axis_at_0_K_Å": {"Ti": 0.047, "Mn": 0.048, "Co": 0.051, "Sn": 0.039}}, "structure": {"cell": {"a": 6.228}, "sites": [["Ti", "4a", 0, 0, 0], ["Mn", "4c", 0.25, 0.25, 0.25], ["Co", "4d", 0.75, 0.75, 0.75], ["Sn", "4b", 0.5, 0.5, 0.5]], "relaxed_in": "r²SCAN", "starting_structure": "a calculated one from the Open Quantum Materials Database"}, "ground_state": {"method": "r²SCAN", "program": "dft", "energy_above_hull_meV_per_atom": 139, "magnetic_order": "ferrimagnetic"}, "notes_on_the_results": {"notes": ["The zone's boundary is listed only where a wave doubles the cell. The softest mode there has 48% of its kinetic energy on Sn, 32% on Co and 19% on Mn, and moves the atoms mostly across the wavevector. Co moves furthest."]}, "run_times": {"this_property": ["r²SCAN single point (4 atoms, 14×14×14 k-mesh, spin-polarised): 27 s on 4 vCPUs (AMD EPYC).", "r²SCAN single point, 11 runs (spin-polarised): from 64 s (4 atoms, 14×14×14 k-mesh) to 2.7 min (8 atoms, 1,372 k-points) on 16 vCPUs, summing to 21 min.", "phonopy, phonon spectrum and thermal properties from given force constants (4 atoms): 2 s on 4 vCPUs (AMD EPYC).", "phonopy, phonon density of states from given force constants (4 atoms): 1 s on 4 vCPUs (AMD EPYC).", "phonopy, phonon dispersion from given force constants (4 atoms): 1 s on 4 vCPUs (AMD EPYC).", "Together these used 5.8 vCPU-hours."]}}